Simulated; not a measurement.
{"formula": "SrAlF5", "space_group": "C2/c", "property": "effective masses", "method": {"name": "r²SCAN without spin–orbit coupling or phonons, as the bare bands' conductivity masses, averaged over each edge's carriers at 300 K", "program": "The DFT code and BoltzTraP2 26.3.1", "known_error": "We have no test on bands as narrow as its holes', whose masses depend strongly on the functional, and whose real carriers often hop as small polarons, while in our tests the electrons' masses of 12 semiconductors were 8% off HSE06's."}, "notes": ["A carrier's mass is the harmonic mean over directions.", "The distance to the next band is the least at one k-point, among the states within 0.1 eV of the edge.", "The remaining notes are on the crystal's structure and ground state.", "The gap of a halide in r²SCAN is typically 25 to 35% too narrow, by our tests."], "structure": {"cell": {"a": 9.061, "b": 6.585, "c": 7.521, "beta": 114.7}, "sites": [["Sr", "4e", 0, 0.4537, 0.25], ["Al", "4a", 0, 0, 0], ["F", "4e", 0, 0.0534, 0.25], ["F", "8f", 0.0131, 0.2714, 0.9728], ["F", "8f", 0.2126, 0.0185, 0.6091]], "relaxed_in": "r²SCAN", "starting_structure": "a calculated one from the Alexandria database"}, "values": {"electron_mass_mₑ": 0.57, "electron_masses_by_direction_mₑ": {"at 4° from c": 0.55, "along b": 0.57, "at 4° from the normal to the bc plane": 0.58}, "electron_density_of_states_mass_mₑ": 0.56, "effective_density_of_conduction_states_at_300_K_per_cm3": 1.1e+19, "conduction_bottom_at": "Γ", "distance_to_the_next_conduction_band_eV": 1.95, "hole_mass_mₑ": 15, "hole_masses_by_direction_mₑ": {"at 6° from a": 9.0, "along b": 18, "at 6° from the normal to the ab plane": 34}, "hole_density_of_states_mass_mₑ": 17, "effective_density_of_valence_states_at_300_K_per_cm3": 1.7e+21, "valence_top_at": "Γ", "distance_to_the_next_valence_band_eV": 0.0}, "ground_state": {"method": "r²SCAN", "program": "dft", "energy_above_hull_meV_per_atom": 46, "magnetic_order": "none"}, "notes_on_the_results": {"notes": ["The remaining notes are on the crystal's structure and ground state.", "The crystal lies 46 meV per atom above another structure of this formula, a measured one (COD 1545625) in space group P2_1/c."]}, "run_times": {"this_property": ["r²SCAN single point with band energies, 5 runs (14 atoms, 48 k-points): from 7 s (bands at 78 k-points) to 27 s (bands at 279 k-points) on 16 vCPUs (Intel Xeon), summing to 70 s.", "BoltzTraP2, band interpolation and Boltzmann transport (14 atoms, 8 bands, 598 irreducible k-points): 9 s on 4 vCPUs (AMD EPYC).", "Together these used 19 vCPU-minutes."]}}